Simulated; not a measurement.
{"material": "amorphous Ti₀.₈Nd₀.₂O₁.₉ on GaP", "family": "amorphous insulators on silicon, germanium and other cubic channels", "design": {"channel": "GaP", "host": "Ti", "guest": "Nd", "share": 0.2, "nitrogen": 0}, "what": "one periodic stack of amorphous Ti₀.₈Nd₀.₂O₁.₉ and GaP(001), with two interfaces", "formula": "Ga48Nd8Ti32O88P40", "method": "A stack is periodic, with two abrupt interfaces on GaP(001), and has no native oxide, interlayer, hydrogen or fixed charge. Both of the channel's faces end in Ga. The insulator has just enough extra anions to take the electrons of the faces' cut bonds. The insulator was melted and quenched between the faces by the learned potential PET-MAD, with every mass set to 25 u, under restraints that keep the channel whole, its back bonds free of anions, the anions apart and the film unpolarised. Then r²SCAN relaxed it for up to about eight steps at one k-point, with the channel's inner planes held, and lined up the two sides by the potentials at their atoms. The insulator's edges are medians over 6 cells of the glass alone, which PET-MAD quenched and r²SCAN relaxed. They are from PBE0 with 1/ε∞ of exact exchange, in one snapshot of PET-MAD's zero-point and 300 K vibrations. The channel's edges are HSE06's at r²SCAN's lattice, with the valence edge raised as spin–orbit coupling raises r²SCAN's. The code is our DFT code, but for the channel's lattice and spin–orbit shift and the glass's ε∞, which are VASP's.", "check_against_measurements": {"summary": "This method failed its check, against internal photoemission from one group on 12 channels and photoemission from seven groups on silicon. Between channels, a change in the insulator's conduction edge over the channel's valence edge was 0.68 eV off (root mean square), where 0.5 was allowed and predicting no change gives 0.70. A change of insulator was 0.69 eV off for electrons, against 0.64, and 0.87 for holes, against 0.92. Without silica, both were about twice as far off as predicting no change. Against internal photoemission, the conduction edges of insulators other than silica lay 0.5 eV too low on silicon, on average, and 0.5 eV too high on germanium. Barriers for holes were 0.7 eV too high on average, and Al₂O₃'s and HfO₂'s on silicon 0.9 to 2.3 eV too high. Nine of the alloy channels weren't compared, SiGe among them. The channel's gap, which the barrier for electrons subtracts, is unchecked, as are the density, the permittivity and the bonds.", "properties": {}}, "known_limit": "Where our DFT code holds a lanthanide's 4f shell in the core, it uses pslibrary's PAW files with an added f projector. That projector was set by agreement with VASP, so a repeat in VASP isn't wholly independent.", "caveats": ["The potential feels no long-range field, and it sets where the ions near the interface end up, and so the interface's dipole. Melting eight pairs again in r²SCAN moved their mean barriers by up to 0.7 eV, and the standard errors leave that out.", "A stack has a gap if r²SCAN gives it over 0.3 eV at its one k-point. The others are averaged in, and the mean is unsound if they are the majority.", "The learned potential treated Nd as La. DFT has Nd with its 4f shell in the core, so the edges leave out any 4f levels.", "By our own rule, a cell is partly crystallised if its cations' strongest Bragg peak is over half a perfect crystal's. Glassy ones have 0.15 to 0.4 of it, and some lie between.", "The hybrid's gaps of these glasses can miss those of real films by about 2 eV either way. Silica's is 9.9 eV against a measured 8.9 (Afanas'ev and Stesmans, 2000)."], "this_stack": {"electron_barrier_ev": 0.407, "hole_barrier_ev": 2.126, "r2scan_gap_at_one_k_point_ev": 1.905}, "mean_of_all_stacks": {"electron_barrier_ev": 0.307, "hole_barrier_ev": 2.226, "percent_with_a_gap": 100.0}, "partly_crystallised": false, "strongest_bragg_peak_of_the_cations": 0.219, "mean_atom_of_the_channel_faces": {"bonds_to_insulator_anions": 1.938, "bonds_to_insulator_cations": 0.125, "bonds_along_the_face": 0.0, "share_with_under_four_bonds": 0.062}, "largest_force_left_ev_angstrom": 0.363, "quench_ps": 14.1, "structure_from_learned_potential": {"lattice_angstrom": [[10.9, 0.0, 0.0], [0.0, 10.9, 0.0], [0.0, 0.0, 30.508]], "sites_fractional": [["Ga", 0.0273, 0.0282, 0.4362], ["Ga", 0.2268, 0.23, 0.4499], ["Ga", 0.9915, 0.4728, 0.4427], ["Ga", 0.2658, 0.7524, 0.4519], ["Ga", 0.4827, 0.9746, 0.4516], ["Ga", 0.7632, 0.2712, 0.4433], ["Ga", 0.5182, 0.5187, 0.4431], ["Ga", 0.7365, 0.7386, 0.4428], ["P", 0.1297, 0.3669, 0.4], ["P", 0.3767, 0.122, 0.4077], ["P", 0.1302, 0.8671, 0.4045], ["P", 0.3695, 0.6222, 0.4018], ["P", 0.627, 0.3799, 0.3999], ["P", 0.8685, 0.1241, 0.4008], ["P", 0.6229, 0.8786, 0.4013], ["P", 0.8803, 0.6234, 0.4038], ["Ga", 0.9991, 0.2489, 0.3561], ["Ga", 0.2541, 0.0003, 0.3589], ["Ga", 0.0016, 0.7495, 0.358], ["Ga", 0.2494, 0.4984, 0.3568], ["Ga", 0.4986, 0.2472, 0.3591], ["Ga", 0.7466, 0.9981, 0.3564], ["Ga", 0.4976, 0.7496, 0.3579], ["Ga", 0.7528, 0.5038, 0.3564], ["P", 0.125, 0.125, 0.3126], ["P", 0.375, 0.375, 0.3126], ["P", 0.125, 0.625, 0.3126], ["P", 0.375, 0.875, 0.3126], ["P", 0.625, 0.125, 0.3126], ["P", 0.875, 0.375, 0.3126], ["P", 0.625, 0.625, 0.3126], ["P", 0.875, 0.875, 0.3126], ["Ga", 0.0, 0.0, 0.268], ["Ga", 0.25, 0.25, 0.268], ["Ga", 0.0, 0.5, 0.268], ["Ga", 0.25, 0.75, 0.268], ["Ga", 0.5, 0.0, 0.268], ["Ga", 0.75, 0.25, 0.268], ["Ga", 0.5, 0.5, 0.268], ["Ga", 0.75, 0.75, 0.268], ["P", 0.125, 0.375, 0.2233], ["P", 0.375, 0.125, 0.2233], ["P", 0.125, 0.875, 0.2233], ["P", 0.375, 0.625, 0.2233], ["P", 0.625, 0.375, 0.2233], ["P", 0.875, 0.125, 0.2233], ["P", 0.625, 0.875, 0.2233], ["P", 0.875, 0.625, 0.2233], ["Ga", 0.0, 0.25, 0.1786], ["Ga", 0.25, 0.0, 0.1786], ["Ga", 0.0, 0.75, 0.1786], ["Ga", 0.25, 0.5, 0.1786], ["Ga", 0.5, 0.25, 0.1786], ["Ga", 0.75, 0.0, 0.1786], ["Ga", 0.5, 0.75, 0.1786], ["Ga", 0.75, 0.5, 0.1786], ["P", 0.125, 0.125, 0.134], ["P", 0.375, 0.375, 0.134], ["P", 0.125, 0.625, 0.134], ["P", 0.375, 0.875, 0.134], ["P", 0.625, 0.125, 0.134], ["P", 0.875, 0.375, 0.134], ["P", 0.625, 0.625, 0.134], ["P", 0.875, 0.875, 0.134], ["Ga", 0.0057, 0.994, 0.0887], ["Ga", 0.2458, 0.2553, 0.0888], ["Ga", 0.0011, 0.4997, 0.0867], ["Ga", 0.2501, 0.7496, 0.0872], ["Ga", 0.4988, 0.0029, 0.091], ["Ga", 0.749, 0.2514, 0.0888], ["Ga", 0.5003, 0.4996, 0.0894], ["Ga", 0.7595, 0.7422, 0.0924], ["P", 0.1222, 0.3742, 0.0392], ["P", 0.3829, 0.1367, 0.046], ["P", 0.1289, 0.8723, 0.0381], ["P", 0.3823, 0.6278, 0.0442], ["P", 0.6207, 0.3749, 0.0422], ["P", 0.8756, 0.1203, 0.0476], ["P", 0.6272, 0.8662, 0.0547], ["P", 0.8777, 0.6302, 0.0419], ["Ga", 0.0076, 0.2208, 0.9986], ["Ga", 0.2489, 0.0275, 0.0034], ["Ga", 0.9779, 0.7714, 0.9913], ["Ga", 0.269, 0.4968, 0.9996], ["Ga", 0.4784, 0.2759, 0.9947], ["Ga", 0.749, 0.9784, 0.0108], ["Ga", 0.5249, 0.7474, 0.0034], ["Ga", 0.7234, 0.5245, 0.0022], ["O", 0.5899, 0.1721, 0.8087], ["O", 0.9055, 0.7844, 0.6068], ["O", 0.3579, 0.0501, 0.8215], ["O", 0.7342, 0.1344, 0.5731], ["O", 0.4811, 0.1781, 0.6582], ["O", 0.2487, 0.2592, 0.7878], ["Ti", 0.3895, 0.9161, 0.8483], ["O", 0.2651, 0.1819, 0.6078], ["O", 0.722, 0.7324, 0.6659], ["Ti", 0.8889, 0.4236, 0.7135], ["Nd", 0.7782, 0.6671, 0.9074], ["O", 0.4125, 0.611, 0.6685], ["Nd", 0.0727, 0.304, 0.6364], ["O", 0.3961, 0.8412, 0.4733], ["O", 0.029, 0.4184, 0.9317], ["O", 0.6377, 0.1428, 0.7215], ["Ti", 0.6069, 0.1417, 0.5328], ["O", 0.9821, 0.0586, 0.8173], ["O", 0.6646, 0.2124, 0.4862], ["O", 0.6384, 0.6517, 0.9738], ["Ti", 0.575, 0.5291, 0.8279], ["O", 0.0476, 0.3771, 0.8307], ["O", 0.8616, 0.893, 0.9726], ["Nd", 0.0623, 0.8541, 0.8365], ["O", 0.4722, 0.4743, 0.4986], ["O", 0.2943, 0.7135, 0.7316], ["O", 0.4041, 0.1005, 0.7426], ["O", 0.7544, 0.978, 0.7954], ["O", 0.7838, 0.033, 0.8815], ["Ti", 0.4945, 0.0415, 0.7005], ["O", 0.2005, 0.689, 0.5017], ["O", 0.9046, 0.5844, 0.6913], ["O", 0.281, 0.302, 0.4999], ["O", 0.4904, 0.3322, 0.7607], ["O", 0.8705, 0.3843, 0.6496], ["Ti", 0.7203, 0.8215, 0.8095], ["O", 0.0579, 0.6996, 0.7718], ["O", 0.7332, 0.3658, 0.7178], ["O", 0.0149, 0.9893, 0.91], ["O", 0.6545, 0.6616, 0.8437], ["O", 0.3679, 0.9726, 0.6618], ["Ti", 0.1734, 0.058, 0.9134], ["O", 0.4907, 0.2441, 0.5588], ["Ti", 0.0625, 0.814, 0.6263], ["Ti", 0.9431, 0.3858, 0.5332], ["O", 0.9852, 0.8197, 0.6922], ["O", 0.1341, 0.6998, 0.5926], ["O", 0.377, 0.396, 0.9696], ["Nd", 0.7059, 0.2231, 0.6529], ["O", 0.3626, 0.4481, 0.5855], ["Ti", 0.8449, 0.7319, 0.7066], ["O", 0.4746, 0.7941, 0.6224], ["Ti", 0.9024, 0.1046, 0.5774], ["O", 0.1236, 0.1176, 0.9756], ["Ti", 0.8275, 0.1037, 0.8256], ["Ti", 0.3737, 0.7869, 0.6752], ["O", 0.1437, 0.1156, 0.6809], ["Ti", 0.412, 0.3643, 0.9042], ["Ti", 0.0726, 0.5479, 0.8039], ["Ti", 0.3967, 0.3677, 0.532], ["O", 0.679, 0.046, 0.9614], ["O", 0.546, 0.4003, 0.6388], ["Ti", 0.5077, 0.0209, 0.9416], ["O", 0.5356, 0.8485, 0.8084], ["Nd", 0.092, 0.1499, 0.7551], ["O", 0.9887, 0.2364, 0.5588], ["Ti", 0.2059, 0.3233, 0.844], ["O", 0.7704, 0.746, 0.7593], ["Ti", 0.8607, 0.0406, 0.9303], ["Ti", 0.1051, 0.5623, 0.9161], ["Ti", 0.6525, 0.2659, 0.7623], ["Ti", 0.3919, 0.2877, 0.6291], ["Ti", 0.4257, 0.1925, 0.7972], ["O", 0.9212, 0.4849, 0.7743], ["O", 0.6882, 0.4199, 0.8076], ["O", 0.692, 0.8512, 0.5762], ["O", 0.4788, 0.5982, 0.7827], ["O", 0.8562, 0.4908, 0.8708], ["O", 0.5427, 0.001, 0.5089], ["O", 0.8464, 0.7985, 0.8493], ["O", 0.886, 0.3583, 0.4697], ["O", 0.6365, 0.9888, 0.6571], ["O", 0.2019, 0.8177, 0.6686], ["O", 0.3912, 0.2808, 0.8529], ["Nd", 0.823, 0.5621, 0.6094], ["O", 0.3114, 0.7916, 0.8141], ["O", 0.1694, 0.1894, 0.8784], ["O", 0.2125, 0.6005, 0.9568], ["O", 0.7502, 0.8128, 0.4968], ["O", 0.8989, 0.2074, 0.9491], ["O", 0.4961, 0.2179, 0.9379], ["O", 0.7779, 0.4534, 0.9506], ["O", 0.0551, 0.4901, 0.498], ["O", 0.1154, 0.1208, 0.4709], ["O", 0.6143, 0.6414, 0.4654], ["O", 0.5119, 0.9533, 0.8896], ["Ti", 0.8563, 0.3852, 0.8218], ["O", 0.0242, 0.3264, 0.7131], ["Ti", 0.1331, 0.7964, 0.7296], ["O", 0.9858, 0.6813, 0.9391], ["Ti", 0.4815, 0.5396, 0.6186], ["O", 0.6013, 0.6051, 0.5859], ["O", 0.137, 0.9305, 0.7602], ["O", 0.2338, 0.9256, 0.8801], ["O", 0.106, 0.9641, 0.6056], ["O", 0.9098, 0.1311, 0.6341], ["Ti", 0.6329, 0.844, 0.6324], ["Nd", 0.3493, 0.4697, 0.7306], ["Nd", 0.5468, 0.7581, 0.527], ["O", 0.48, 0.851, 0.7183], ["O", 0.2888, 0.3592, 0.667], ["O", 0.3213, 0.0407, 0.9477], ["O", 0.0899, 0.6288, 0.8582], ["O", 0.8433, 0.261, 0.8657], ["O", 0.7999, 0.4253, 0.5529], ["O", 0.831, 0.237, 0.7836], ["Ti", 0.4276, 0.7598, 0.7735], ["O", 0.2197, 0.5013, 0.7903], ["O", 0.5185, 0.4757, 0.8824], ["Ti", 0.0888, 0.6241, 0.539], ["O", 0.4795, 0.8855, 0.9741], ["Ti", 0.2264, 0.0415, 0.6393], ["Ti", 0.8489, 0.8295, 0.5465], ["Ti", 0.878, 0.3631, 0.916], ["O", 0.941, 0.6928, 0.5302], ["O", 0.025, 0.4806, 0.5783], ["O", 0.9234, 0.9713, 0.5389], ["O", 0.2547, 0.4346, 0.8896]]}, "structure_after_r2scan": {"lattice_angstrom": [[10.9, 0.0, 0.0], [0.0, 10.9, 0.0], [0.0, 0.0, 30.508]], "sites_fractional": [["Ga", 0.0257, 0.0212, 0.4382], ["Ga", 0.2167, 0.2316, 0.4512], ["Ga", 0.9854, 0.4759, 0.443], ["Ga", 0.2691, 0.7454, 0.4543], ["Ga", 0.4802, 0.972, 0.4506], ["Ga", 0.7668, 0.2704, 0.4437], ["Ga", 0.5163, 0.5168, 0.4435], ["Ga", 0.732, 0.7317, 0.4444], ["P", 0.1254, 0.3692, 0.4006], ["P", 0.3737, 0.1248, 0.4092], ["P", 0.1309, 0.8622, 0.4061], ["P", 0.3693, 0.6203, 0.4017], ["P", 0.6279, 0.3788, 0.4004], ["P", 0.8708, 0.122, 0.4012], ["P", 0.6234, 0.8765, 0.4021], ["P", 0.8754, 0.6232, 0.4029], ["Ga", 0.9985, 0.2481, 0.3565], ["Ga", 0.2525, 0.9991, 0.3601], ["Ga", 0.001, 0.7494, 0.3583], ["Ga", 0.2481, 0.4974, 0.3569], ["Ga", 0.4978, 0.2469, 0.3596], ["Ga", 0.7466, 0.9974, 0.3568], ["Ga", 0.4974, 0.7486, 0.3582], ["Ga", 0.7508, 0.502, 0.3562], ["P", 0.125, 0.125, 0.3126], ["P", 0.375, 0.375, 0.3126], ["P", 0.125, 0.625, 0.3126], ["P", 0.375, 0.875, 0.3126], ["P", 0.625, 0.125, 0.3126], ["P", 0.875, 0.375, 0.3126], ["P", 0.625, 0.625, 0.3126], ["P", 0.875, 0.875, 0.3126], ["Ga", 0.0, 0.0, 0.268], ["Ga", 0.25, 0.25, 0.268], ["Ga", 0.0, 0.5, 0.268], ["Ga", 0.25, 0.75, 0.268], ["Ga", 0.5, 0.0, 0.268], ["Ga", 0.75, 0.25, 0.268], ["Ga", 0.5, 0.5, 0.268], ["Ga", 0.75, 0.75, 0.268], ["P", 0.125, 0.375, 0.2233], ["P", 0.375, 0.125, 0.2233], ["P", 0.125, 0.875, 0.2233], ["P", 0.375, 0.625, 0.2233], ["P", 0.625, 0.375, 0.2233], ["P", 0.875, 0.125, 0.2233], ["P", 0.625, 0.875, 0.2233], ["P", 0.875, 0.625, 0.2233], ["Ga", 0.0, 0.25, 0.1786], ["Ga", 0.25, 0.0, 0.1786], ["Ga", 0.0, 0.75, 0.1786], ["Ga", 0.25, 0.5, 0.1786], ["Ga", 0.5, 0.25, 0.1786], ["Ga", 0.75, 0.0, 0.1786], ["Ga", 0.5, 0.75, 0.1786], ["Ga", 0.75, 0.5, 0.1786], ["P", 0.125, 0.125, 0.134], ["P", 0.375, 0.375, 0.134], ["P", 0.125, 0.625, 0.134], ["P", 0.375, 0.875, 0.134], ["P", 0.625, 0.125, 0.134], ["P", 0.875, 0.375, 0.134], ["P", 0.625, 0.625, 0.134], ["P", 0.875, 0.875, 0.134], ["Ga", 0.0034, 0.9951, 0.0883], ["Ga", 0.2446, 0.2561, 0.0883], ["Ga", 0.0002, 0.5001, 0.0865], ["Ga", 0.2485, 0.7502, 0.0869], ["Ga", 0.4969, 0.0041, 0.0911], ["Ga", 0.747, 0.2529, 0.0889], ["Ga", 0.498, 0.5013, 0.0889], ["Ga", 0.7574, 0.7439, 0.092], ["P", 0.1195, 0.3739, 0.0382], ["P", 0.38, 0.1361, 0.0453], ["P", 0.1238, 0.8708, 0.0378], ["P", 0.3799, 0.629, 0.043], ["P", 0.6179, 0.3759, 0.0419], ["P", 0.8698, 0.12, 0.0475], ["P", 0.6224, 0.8663, 0.0543], ["P", 0.875, 0.6304, 0.0417], ["Ga", 0.0016, 0.2193, 0.9983], ["Ga", 0.2445, 0.0249, 0.0032], ["Ga", 0.9693, 0.7723, 0.9901], ["Ga", 0.2631, 0.4999, 0.9979], ["Ga", 0.474, 0.2769, 0.9945], ["Ga", 0.7423, 0.9793, 0.01], ["Ga", 0.5226, 0.7493, 0.0016], ["Ga", 0.72, 0.527, 0.0018], ["O", 0.5644, 0.178, 0.8093], ["O", 0.898, 0.7604, 0.6011], ["O", 0.3401, 0.0481, 0.8159], ["O", 0.7004, 0.1654, 0.577], ["O", 0.4622, 0.2062, 0.6569], ["O", 0.2287, 0.2672, 0.7927], ["Ti", 0.3744, 0.9203, 0.8462], ["O", 0.2286, 0.18, 0.6092], ["O", 0.7121, 0.7495, 0.6646], ["Ti", 0.8694, 0.42, 0.714], ["Nd", 0.7712, 0.6642, 0.9065], ["O", 0.4068, 0.6192, 0.6652], ["Nd", 0.0419, 0.2889, 0.6407], ["O", 0.394, 0.8423, 0.4742], ["O", 0.022, 0.424, 0.9308], ["O", 0.61, 0.1536, 0.7229], ["Ti", 0.5945, 0.1402, 0.5299], ["O", 0.9771, 0.0628, 0.8147], ["O", 0.6656, 0.2063, 0.4848], ["O", 0.638, 0.6548, 0.9723], ["Ti", 0.5611, 0.536, 0.8259], ["O", 0.0378, 0.3895, 0.8323], ["O", 0.853, 0.8923, 0.9726], ["Nd", 0.0517, 0.8545, 0.8344], ["O", 0.4663, 0.4561, 0.4961], ["O", 0.2818, 0.7184, 0.7277], ["O", 0.3693, 0.1238, 0.7389], ["O", 0.7426, 0.9825, 0.7962], ["O", 0.776, 0.0381, 0.8807], ["Ti", 0.4706, 0.0615, 0.6992], ["O", 0.2281, 0.668, 0.5055], ["O", 0.8765, 0.5835, 0.692], ["O", 0.2435, 0.3236, 0.5002], ["O", 0.4695, 0.3457, 0.7637], ["O", 0.8537, 0.3832, 0.6509], ["Ti", 0.7094, 0.8257, 0.8103], ["O", 0.0381, 0.7109, 0.7718], ["O", 0.7143, 0.3685, 0.7196], ["O", 0.0024, 0.9807, 0.9103], ["O", 0.6392, 0.6665, 0.8454], ["O", 0.3549, 0.99, 0.6584], ["Ti", 0.1573, 0.05, 0.9146], ["O", 0.4568, 0.2251, 0.545], ["Ti", 0.0514, 0.8032, 0.6251], ["Ti", 0.9258, 0.4134, 0.5357], ["O", 0.976, 0.8099, 0.6893], ["O", 0.1451, 0.7002, 0.595], ["O", 0.3731, 0.398, 0.969], ["Nd", 0.6845, 0.2331, 0.6557], ["O", 0.3662, 0.4289, 0.589], ["Ti", 0.8295, 0.7349, 0.7065], ["O", 0.4673, 0.814, 0.622], ["Ti", 0.8666, 0.1292, 0.5763], ["O", 0.1143, 0.111, 0.9764], ["Ti", 0.8229, 0.1065, 0.825], ["Ti", 0.3644, 0.8002, 0.6725], ["O", 0.1154, 0.1063, 0.6811], ["Ti", 0.4013, 0.3627, 0.904], ["Ti", 0.0583, 0.5534, 0.8011], ["Ti", 0.3752, 0.3655, 0.5297], ["O", 0.6742, 0.0467, 0.96], ["O", 0.5877, 0.4325, 0.639], ["Ti", 0.4978, 0.0242, 0.94], ["O", 0.5229, 0.8514, 0.8075], ["Nd", 0.0931, 0.1491, 0.7552], ["O", 0.9624, 0.2603, 0.5635], ["Ti", 0.1854, 0.317, 0.85], ["O", 0.7555, 0.7515, 0.7594], ["Ti", 0.8489, 0.0422, 0.9303], ["Ti", 0.0968, 0.5685, 0.9145], ["Ti", 0.6304, 0.2741, 0.7655], ["Ti", 0.3428, 0.2878, 0.6295], ["Ti", 0.4006, 0.2009, 0.7968], ["O", 0.9087, 0.487, 0.7738], ["O", 0.6767, 0.4271, 0.8078], ["O", 0.6898, 0.8702, 0.5768], ["O", 0.4693, 0.6072, 0.7792], ["O", 0.8444, 0.4942, 0.8706], ["O", 0.549, 0.9916, 0.5073], ["O", 0.8374, 0.7989, 0.8489], ["O", 0.8859, 0.3596, 0.4709], ["O", 0.6161, 0.0104, 0.6569], ["O", 0.1915, 0.84, 0.6672], ["O", 0.369, 0.2665, 0.857], ["Nd", 0.7902, 0.5607, 0.6139], ["O", 0.2971, 0.7958, 0.8115], ["O", 0.1398, 0.1865, 0.8825], ["O", 0.2045, 0.6053, 0.9558], ["O", 0.7544, 0.7936, 0.5004], ["O", 0.8939, 0.2086, 0.9485], ["O", 0.4872, 0.2157, 0.9381], ["O", 0.7713, 0.4553, 0.9501], ["O", 0.0274, 0.5229, 0.4985], ["O", 0.1157, 0.114, 0.472], ["O", 0.6034, 0.6436, 0.4671], ["O", 0.4967, 0.9648, 0.8868], ["Ti", 0.8461, 0.3882, 0.822], ["O", 0.9968, 0.3105, 0.7154], ["Ti", 0.1209, 0.7992, 0.7287], ["O", 0.975, 0.6827, 0.9376], ["Ti", 0.4831, 0.5391, 0.618], ["O", 0.5829, 0.6233, 0.5829], ["O", 0.1259, 0.9332, 0.7592], ["O", 0.22, 0.9263, 0.8777], ["O", 0.0824, 0.9546, 0.6039], ["O", 0.8847, 0.1305, 0.6335], ["Ti", 0.6238, 0.8652, 0.6314], ["Nd", 0.3437, 0.4883, 0.7269], ["Nd", 0.5486, 0.7701, 0.5277], ["O", 0.4598, 0.868, 0.7173], ["O", 0.253, 0.3658, 0.669], ["O", 0.3114, 0.036, 0.947], ["O", 0.0862, 0.6352, 0.8565], ["O", 0.8418, 0.2637, 0.8657], ["O", 0.7781, 0.4543, 0.5495], ["O", 0.8092, 0.2406, 0.7852], ["Ti", 0.4151, 0.769, 0.7715], ["O", 0.1917, 0.5114, 0.7755], ["O", 0.5021, 0.4725, 0.8783], ["Ti", 0.0912, 0.6446, 0.5384], ["O", 0.4769, 0.8855, 0.9715], ["Ti", 0.1976, 0.028, 0.6404], ["Ti", 0.8544, 0.8406, 0.5458], ["Ti", 0.8727, 0.365, 0.9159], ["O", 0.9933, 0.767, 0.5215], ["O", 0.9983, 0.51, 0.5789], ["O", 0.8878, 0.9998, 0.5382], ["O", 0.2444, 0.4344, 0.8905]]}, "definitions": "The barrier for holes is the channel's valence edge less the insulator's, and that for electrons is the insulator's conduction edge less the channel's. By our own rule, the glass's valence edge passes over one filled level for every 20 anions, which in oxides usually puts it 0.2 to 0.7 eV under the highest, and with nitrogen can put it further. Its conduction edge passes over up to as many empty levels that are spread over fewer than ten atoms.", "run_times": ["r²SCAN and HSE06 on the channel's crystal in our DFT code (8 atoms): 15 s on 16 vCPUs (AMD EPYC).", "melt, quench and vibrations of the glass with PET-MAD, 6 runs (116 atoms): 944 to 1,471 s each on 4 vCPUs (Intel Xeon).", "r²SCAN relaxation of the glass in our DFT code, 6 runs (116 atoms): 334 to 1,720 s each on 16 vCPUs (AMD EPYC, Intel Xeon).", "levels of the glass in our DFT code, once with HSE06 and twice with dielectric-dependent PBE0, 6 runs (116 atoms): 330 to 519 s each on 16 vCPUs (AMD EPYC).", "melt and quench of the insulator on the channel with PET-MAD, 10 runs (216 atoms): 492 to 1,669 s each on 16 vCPUs (AMD EPYC, Intel Xeon).", "r²SCAN relaxation of the stack in our DFT code, 10 runs (216 atoms): 190 to 323 s each on 16 vCPUs (AMD EPYC, Intel Xeon)."]}